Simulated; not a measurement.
{"formula": "Sc3Zn4Ga2", "space_group": "C2/m", "property": "plasma frequency and Fermi velocity", "method": {"name": "r²SCAN", "program": "The DFT code and BoltzTraP2 26.3.1", "known_error": "In our tests on 28 metals, its plasma frequencies missed the measured ones by 13% in the median and were mostly too high, most of all in the magnets Fe and FeSn, at 1.7 and 2.6 times the measured."}, "notes": ["BoltzTraP2 interpolated the bands from 988 irreducible k-points. The sums over the Fermi surface are at 300 K, without spin–orbit coupling. The plasma frequency is Drude's, unscreened. All electrons are taken to have one mean free path λ, which isn't calculated. Correlations that make electrons heavier are left out.", "These are the figures of the magnetic order that is given, and can change much with that order."], "caution": "The crystal's structure or ground state is in some doubt; see the notes after the results.", "structure": {"cell": {"a": 9.845, "b": 4.294, "c": 8.126, "beta": 115.61}, "sites": [["Sc", "2a", 0, 0, 0], ["Sc", "4i", 0.3334, 0, 0.3306], ["Zn", "4i", 0.0653, 0, 0.4006], ["Zn", "4i", 0.2868, 0, 0.9566], ["Ga", "4i", 0.3903, 0, 0.725]], "relaxed_in": "r²SCAN", "starting_structure": "a calculated one from the Alexandria database"}, "values": {"plasma_frequency_eV": 4.09, "rms_fermi_velocity_1e5_m_per_s": 4.9, "resistivity_times_mean_free_path_1e-16_ohm_m2": 15.2, "lowest_plasma_frequency_eV": 3.56, "highest_plasma_frequency_eV": 4.63, "resistivity_times_mean_free_path_along_best_axis_1e-16_ohm_m2": 12.4, "resistivity_times_mean_free_path_along_worst_axis_1e-16_ohm_m2": 19.5, "spin_polarisation_of_current_percent": -4}, "ground_state": {"method": "r²SCAN", "program": "dft", "energy_above_hull_meV_per_atom": 20, "magnetic_order": "ferromagnetic"}, "notes_on_the_results": {"notes": ["The plasma frequency is 4.63 eV at 6° from the normal to the bc plane, 4.00 at 6° from c and 3.56 along b, with a root mean square of 4.09.", "The resistivity times λ is 12.4 × 10⁻¹⁶ Ω m² at 3° from the normal to the bc plane, 15.3 at 3° from c and 19.5 along b, with a harmonic mean of 15.2.", "The mean plasma frequency is 2.84 eV for the majority spin and 2.95 eV for the minority spin, which add in squares. In these sums the two spins have 0.25 and 0.21 states per eV and atom, with root-mean-square velocities of 4.61 and 5.23 × 10⁵ m/s. With one relaxation time, the current's spin polarisation is 4%, in favour of the minority spin.", "The remaining notes are on the crystal's structure and ground state.", "DFT often gives a metal weak moments that the real one lacks, so this one's may not be real."]}, "run_times": {"this_property": ["r²SCAN single point with band energies, 5 runs (9 atoms, 576 k-points, spin-polarised): from 24 s (bands at 134 k-points) to 51 s (bands at 988 k-points) on 16 vCPUs (AMD EPYC), summing to 3.2 min.", "BoltzTraP2, band interpolation and Boltzmann transport, 3 runs (9 atoms, 12 bands): from 7 s (134 irreducible k-points) to 8 s (988 irreducible k-points) on 4 vCPUs (AMD EPYC), summing to 23 s.", "Together these used 53 vCPU-minutes."]}}